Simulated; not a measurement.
{"formula": "LiEuCu2F8", "space_group": "I422", "property": "relaxed structure and formation energy", "method": {"name": "r²SCAN", "program": "dft", "known_error": "On oxides and halides in our tests, it missed measured formation enthalpies by 0.07 eV per atom and volumes by 1% on average. Its competing phases and elements may have used any of our builds. Put on one zero, their energies agreed within 0.13 meV per atom in nine of ten, but about one magnetic run in fifty ended in another state."}, "notes": ["A learned potential took the relaxation's first steps, and DFT finished it. No distortion of lower symmetry was looked for, except any that an order of spins or orbitals brings, so the crystal may be unstable against one.", "The hull is built from a list of measured and predicted phases of these elements, in the same method. Most of those were relaxed by a learned potential and then loosely by DFT, which in a few left the potential's cell as it was.", "In our tests the cohesive energies of 22 transition metals missed by 0.4 eV per atom on average, and a compound carries its elements' errors in proportion.", "The formation energy is relative to bcc Li, distorted bcc Eu (antiferromagnetic in r²SCAN), fcc Cu and F₂ molecules.", "Our list of phases has no other structure of this formula, so none was compared.", "r²SCAN puts Eu's filled 4f levels too high, which narrows the gap of a compound of divalent Eu or closes it, and its volume can be 5% too small. It also binds trivalent Eu too weakly, by about 0.6 eV for each Eu atom beyond its usual error, in our test against measurement.", "Beside the open 4f shell of trivalent Ce, Eu or Yb, the gap in r²SCAN usually opens at the 4f levels, and was 4 to 8 times too narrow in our tests on five oxides.", "r²SCAN can choose the wrong magnetic order, or give one to a crystal that really has none."], "caution": "Some of these results are doubtful; see the notes after them.", "values": {"formation_energy_eV_per_atom": -2.748, "energy_above_hull_meV_per_atom": 31, "cohesive_energy_eV_per_atom": 4.3, "band_gap_eV": 0.6, "gap_is_direct": false, "least_direct_gap_eV": 0.81, "density_g_per_cm3": 5.06, "volume_Å3_per_atom": 11.98, "magnetic_order": "ferromagnetic", "kind_of_order_is_decided_in_this_method": true, "net_moment_μB_per_formula_unit": 8.0, "dimensions_of_bonding": 3, "is_polar": false, "nearest_neighbours_Å": {"Cu–F": 1.89, "Li–F": 2.3, "Eu–F": 2.32}, "neighbours": {"Li": "8 F at 2.30 Å", "Eu": "8 F at 2.32 Å", "Cu": "8 F (4 at 1.89 and 4 at 2.72 Å) [CuF₄ square]", "F": "2 Cu at 1.89 and 2.72 Å, 1 Li at 2.30 Å and 1 Eu at 2.32 Å"}, "shortest_distances_of_other_pairs_Å": {"Li–Cu": 3.69, "Eu–Cu": 3.69, "Li–Eu": 3.74, "Cu–Cu": 3.74}, "lowest_mixture_of_other_formulas": [{"formula": "CuF2", "space_group": "P2_1/c", "share_of_atoms": 0.5, "formation_energy_eV_per_atom": -1.833, "structure_is_from": "the Materials Project"}, {"formula": "LiEuF4", "space_group": "I4_1/a", "share_of_atoms": 0.5, "formation_energy_eV_per_atom": -3.724, "structure_is_by_analogy": true}], "energy_above_that_mixture_meV_per_atom": 31}, "structure": {"cell": {"a": 5.29, "c": 10.275}, "sites": [["Li", "2a", 0, 0, 0], ["Eu", "2b", 0, 0, 0.5], ["Cu", "4d", 0, 0.5, 0.25], ["F", "16k", 0.1806, 0.3163, 0.8778]], "relaxed_in": "r²SCAN", "before_relaxation": {"source": "a calculated one, made by putting other elements into a structure from the Materials Project or the Crystallography Open Database and relaxing it with the learned potential PET-OMat", "space_group": "I422", "cell": {"a": 5.413, "c": 10.422}, "sites": [["Li", "2a", 0, 0, 0], ["Eu", "2b", 0, 0, 0.5], ["Cu", "4d", 0, 0.5, 0.25], ["F", "16k", 0.1775, 0.3201, 0.8773]]}}, "notes_on_the_results": {"notes": ["Through its 8 F, Li shares edges with 4 Eu and 8 Cu. Through its 8 F, Eu shares edges with 4 Li and 8 Cu. Through its 8 F, Cu shares edges with 4 Li, 4 Eu and 4 Cu.", "Its Eu has a moment of about 6 μB, which marks it as trivalent, or nearly so. The real trivalent ion has no moment in its ground state, since its orbital moment, which is left out here, cancels its spin. r²SCAN also puts its one empty majority-spin 4f level at or just above the Fermi level, which closes any real gap or makes it far too narrow.", "The band gap runs from the top of the valence bands at the zone-boundary point k = (0, 0, 1) in the minority spin to the bottom of the conduction bands at the zone-boundary point k = (0, 0, 1) in the other. The least direct gap within one spin lies at a point near k = (0, 0, 0.8). Here k is in the reciprocal axes of the conventional cell."]}, "run_times": {"relaxation_and_ground_state": ["r²SCAN single point, 7 runs (12 atoms, spin-polarised): from 15 s (75 k-points) to 32 s (256 k-points) on 4 vCPUs (Intel Xeon), summing to 2.2 min.", "r²SCAN single point, 11 runs (spin-polarised): from 12 s (24 atoms, 64 k-points, light settings) to 88 s (48 atoms, 128 k-points) on 16 vCPUs, summing to 5.2 min.", "r²SCAN relaxation (12 atoms, 147 k-points, spin-polarised, 6 steps): 8 s on 16 vCPUs (AMD EPYC).", "r²SCAN single point with band energies, 2 runs (12 atoms, 8×8×8 k-mesh, spin-polarised): 12 s (bands at 9 k-points) and 32 s (bands at 90 k-points) on 16 vCPUs.", "Together these used 1.8 vCPU-hours."]}}